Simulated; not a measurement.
{"formula": "Pd3SbTe", "space_group": "Pmc2_1", "property": "orbital make-up of the electronic states", "method": {"name": "r²SCAN, with Löwdin's projections of the states", "program": "our DFT code", "known_error": "In our tests on 61 crystals, our DFT code and VASP agreed within 0.05 eV on a centre and 1 point on a share nine times in ten, but another choice of orbitals often changes a share by 10 to 60% of itself, and typically moves a centre by 0.1 eV, or by 0.3 for an early metal's d and 0.7 for a metal's p."}, "notes": ["Our DFT code projects the states on free atoms' orbitals, made orthogonal by Löwdin's method, and our own script averages over energy, so counts and shares are approximate.", "A shell's centre is the mean energy of the middle 80% of its filled states, over all its element's atoms, and its marks are the means around their 10% and 90% points. Its count includes its share of the bonds, so a formally empty shell has one too.", "Energies are from the Fermi level, and states are counted down to −12 eV, or −17 for Sb 5s, Sb 5p, Te 5s and Te 5p. A shell may have gaps between its marks, so its centre is a mean and needn't be a level. Weight in a distant band can pull a mark far out, and the centre too.", "Densities of states are of both spins, and are converged to about 5%, except beside narrow peaks and in dips. Those at the Fermi level are averaged over about 0.1 eV, so beside a steep edge they take in its tail.", "The rest of the states lies in shells that aren't named, such as most elements' outer s, or in no orbital, as between the atoms. Most metals' empty p shells aren't projected on, so their neighbours' counts and shares take in part of that weight.", "These states are calculated without spin–orbit coupling, which would split Sb 5p and Te 5p."], "structure": {"cell": {"a": 4.29, "b": 7.619, "c": 6.56}, "sites": [["Pd", "2a", 0, 0.0677, 0], ["Pd", "2a", 0, 0.2993, 0.3803], ["Pd", "2b", 0.5, 0.1894, 0.6498], ["Sb", "2b", 0.5, 0.1419, 0.2437], ["Te", "2a", 0, 0.3632, 0.7772]], "relaxed_in": "r²SCAN", "starting_structure": "a calculated one from the Alexandria database"}, "values": {"filled_shells": {"Pd 4d": {"electrons_per_atom": 9.3, "centre_eV": -3.28, "lower_mark_eV": -5.1, "upper_mark_eV": -1.6}, "Sb 5s": {"electrons_per_atom": 1.7, "centre_eV": -9.87, "lower_mark_eV": -11.0, "upper_mark_eV": -2.3}, "Sb 5p": {"electrons_per_atom": 3.2, "centre_eV": -4.05, "lower_mark_eV": -5.9, "upper_mark_eV": -0.7}, "Te 5s": {"electrons_per_atom": 1.8, "centre_eV": -12.12, "lower_mark_eV": -12.7, "upper_mark_eV": -6.4}, "Te 5p": {"electrons_per_atom": 4.1, "centre_eV": -3.85, "lower_mark_eV": -5.8, "upper_mark_eV": -0.7}}, "states_at_the_fermi_level_per_eV_per_atom": 0.57, "mean_states_per_eV_per_atom_in_ranges_from_the_fermi_level": {"−1.5 to 0 eV": 0.54, "−0.3 to 0 eV": 0.55, "0 to 0.3 eV": 0.48, "0 to 1.5 eV": 0.48}, "shares_at_the_fermi_level_percent": {"Pd 4d": 42, "Te 5p": 26, "Sb 5p": 21, "Sb 5s": 2, "Te 5s": 1, "the rest": 8}, "states_at_the_fermi_level_per_eV_per_atom_of_its_element": {"Pd 4d": 0.4, "Sb 5s": 0.064, "Sb 5p": 0.6, "Te 5s": 0.039, "Te 5p": 0.73}}, "ground_state": {"method": "r²SCAN", "program": "our DFT code", "energy_above_hull_meV_per_atom": 88, "magnetic_order": "none"}, "notes_on_the_results": {"notes": ["Within 1.5 eV of the Fermi level the density of states, per eV and atom and averaged over about 0.1 eV, is highest (0.71) at −0.95 eV. Within 1.5 eV of the Fermi level it is lowest (0.36) at +1.05 eV."]}, "run_times": {"this_property": ["Our DFT code, r²SCAN single point with density of states (10 atoms, 240 k-points, 1,350-point k-mesh for the density of states): 95 s on 16 vCPUs (Intel Xeon)."]}}